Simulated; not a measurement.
{"formula": "Cs3Nb2Cl9", "space_group": "P6_3/mmc", "property": "effective masses", "method": {"name": "r²SCAN+rVV10 without spin–orbit coupling or phonons, as the bare bands' conductivity masses, averaged over each edge's carriers at 300 K", "program": "The DFT code and BoltzTraP2 26.3.1", "known_error": "We have no test on magnets or on bands as narrow as its electrons' and holes', whose masses depend strongly on the functional, and whose real carriers often hop as small polarons."}, "notes": ["A carrier's mass is the harmonic mean over directions.", "The distance to the next band is the least at one k-point, among the states within 0.1 eV of the edge.", "The masses are averaged over magnetic domains.", "The moments are held in their order, which a real crystal may have lost at 300 K. Another order, even of nearly the same energy, can halve or double a heavy mass.", "The remaining notes are on the crystal's structure and ground state.", "Without a U, the gap in r²SCAN+rVV10 of a compound with moments on an open d shell can be several times too narrow.", "r²SCAN+rVV10 can choose the wrong magnetic order, or give one to a crystal that really has none."], "structure": {"cell": {"a": 7.352, "c": 17.286}, "sites": [["Cs", "2b", 0, 0, 0.25], ["Cs", "4f", "1/3", "2/3", 0.0753], ["Nb", "4f", "1/3", "2/3", 0.6736], ["Cl", "6h", 0.4959, 0.9918, 0.25], ["Cl", "12k", 0.1747, 0.3494, 0.5943]], "relaxed_in": "r²SCAN+rVV10", "starting_structure": "a calculated one from the Materials Cloud three-dimensional crystals database, as copied in the data set Massive Atomic Diversity"}, "values": {"electron_mass_mₑ": 32, "electron_masses_by_direction_mₑ": {"in the ab plane": 44, "along c": 20}, "electron_density_of_states_mass_mₑ": 11, "effective_density_of_conduction_states_at_300_K_per_cm3": 8.7e+20, "distance_to_the_next_conduction_band_of_its_spin_eV": 0.0, "hole_mass_mₑ": 4.6, "hole_masses_by_direction_mₑ": {"in the ab plane": 3.4, "along c": 16}, "hole_density_of_states_mass_mₑ": 4.3, "effective_density_of_valence_states_at_300_K_per_cm3": 2.2e+20, "distance_to_the_next_valence_band_of_its_spin_eV": 0.0}, "ground_state": {"method": "r²SCAN+rVV10", "program": "dft", "energy_above_hull_meV_per_atom": 0, "magnetic_order": "antiferromagnetic"}, "notes_on_the_results": {"notes": ["The magnetic cell is twice as large as the crystal's primitive cell. That folds the bands, so the next band can be the same one, brought from another wavevector."]}, "run_times": {"this_property": ["r²SCAN+rVV10 single point with band energies, 6 runs (56 atoms, 54 k-points, spin-polarised): from 81 s (bands at 12 k-points) to 8.7 min (bands at 160 k-points) on 16 vCPUs (AMD EPYC), summing to 32 min.", "BoltzTraP2, band interpolation and Boltzmann transport (56 atoms, 24 bands, 54 irreducible k-points): 3 s on 4 vCPUs (Intel Xeon).", "Together these used 8.4 vCPU-hours."]}}